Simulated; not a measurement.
{"formula": "Ba2YCu4O8", "space_group": "Cmmm", "property": "the elastic constants, and the bulk, shear and Young's moduli", "method": {"name": "small strains, starting from the crystal as relaxed in r²SCAN+rVV10", "program": "our DFT code", "run_in": "r²SCAN+rVV10", "as_run": ["Our DFT code strained the relaxed crystal, in r²SCAN+rVV10."], "by_quantity": ["bulk modulus: r²SCAN+rVV10, Hill's mean"], "in_general": "The cell is strained slightly along each independent direction, its atoms are relaxed, and the elastic constants are read from the stresses, in the ground state's own method and magnetic order. The moduli are Hill's means for a dense polycrystal at 0 K. They say how a perfect crystal gives at first, and nothing of when it yields or breaks. Our DFT code, VASP or ABINIT gives the forces and stresses, and our own scripts fit the constants to them. Outside our DFT code they also relax the atoms, and they correct VASP's stress for its cutoff.", "caveats": ["The ground state's runs didn't search the filling of the open d or f shell, so a state of lower energy, perhaps with a gap, may have been missed."]}, "notes": ["Our DFT code strained the relaxed crystal, in r²SCAN+rVV10."], "caution": "Some of these results are doubtful; see the notes after them.", "structure": {"cell": {"a": 3.849, "b": 26.899, "c": 3.84}, "sites": [["Ba", "4i", 0, 0.1353, 0], ["Y", "2a", 0, 0, 0], ["Cu", "4j", 0, 0.2873, 0.5], ["Cu", "4j", 0, 0.4386, 0.5], ["O", "4i", 0, 0.447, 0], ["O", "4j", 0, 0.0528, 0.5], ["O", "4j", 0, 0.2178, 0.5], ["O", "4j", 0, 0.3548, 0.5]], "relaxed_in": "r²SCAN+rVV10", "starting_structure": "a measured one from the Crystallography Open Database"}, "values": {"bulk_modulus_in_GPa": 126, "shear_modulus_in_GPa": 53, "Young's_modulus_in_GPa": 139}, "notes_on_the_results": {"notes": ["Elastic constants in GPa (atoms relaxed under strains of about 2%, x along a and y in the plane of a and b, averaged over magnetic domains): C₁₁ = 295, C₁₂ = 82.1, C₁₃ = 115, C₂₂ = 170, C₂₃ = 60.6, C₃₃ = 204, C₄₄ = 18.9, C₅₅ = 86.1, C₆₆ = 61.6.", "A polycrystal, by Hill's mean: bulk modulus 126 GPa, shear modulus 52.7 GPa, Young's modulus 139 GPa, Poisson's ratio 0.32. The crystal is so anisotropic that the mean is only a rough guide, since Reuss's and Voigt's bounds put the shear modulus between 44.8 and 60.7 GPa.", "A strain moves atoms by up to 0.10 Å, so a constant may depend on the strain's size."]}, "run_times": {"this_calculation": ["Our DFT code, r²SCAN+rVV10 relaxation in a fixed cell for the elastic constants, 19 runs (30 atoms, 324 k-points, spin-polarised): from 5.8 min (5 steps) to 41 min (6 steps) on 16 vCPUs, summing to 5.1 h.", "Our DFT code, r²SCAN+rVV10 single point for the elastic constants (30 atoms, 324 k-points, spin-polarised): 1.9 min on 16 vCPUs (AMD EPYC).", "Together these used 82 vCPU-hours."]}}